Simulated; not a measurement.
{"formula": "Y3AuAl2", "space_group": "P4/mmm", "property": "Mössbauer parameters", "of": {"nucleus": "197Au"}, "method": {"name": "r²SCAN", "program": "dft", "known_error": "Those of linear gold(I) were 11 to 38% too small, and those of square-planar gold(III) up to 1.9 mm/s off, most of all where the measured one is near zero."}, "notes": ["Spin–orbit coupling is left out, which can move the gradients at and beside Au. In our tests it moved some heavy elements' by next to nothing, and Bi's in Bi₂Se₃ by over half.", "The line was fitted to shifts from −1.47 to +2.45 mm/s, so one outside that range may be further off."], "caution": "Some of these results are doubtful; see the notes after them.", "structure": {"cell": {"a": 3.526, "c": 11.338}, "sites": [["Y", "1a", 0, 0, 0], ["Y", "2g", 0, 0, 0.3392], ["Au", "1d", 0.5, 0.5, 0.5], ["Al", "2h", 0.5, 0.5, 0.17]], "relaxed_in": "r²SCAN", "starting_structure": "a calculated one from the Alexandria database"}, "values": {"sites": {"Au": {"isomer_shift_mm_per_s": null, "quadrupole_splitting_mm_per_s": -0.13}}}, "ground_state": {"method": "r²SCAN", "program": "dft", "energy_above_hull_meV_per_atom": 63, "magnetic_order": "none"}, "notes_on_the_results": {"notes": ["The parameters are for atoms at rest. Velocities are for the γ ray of 77.3 keV. The splitting has the sign of eQVzz, for the ground level's tabulated quadrupole moment Q of +547 mb (Stone, IAEA, INDC(NDS)-0833, 2021).", "At Au the isomer shift comes out as +5.94 mm/s.", "At Au, a coarser mesh of k-points changes the quadrupole splitting by 0.06 mm/s.", "So its gradient, in 10²¹ V/m², isn't given as a value: Vzz = −1.21 along c and η = 0.", "By Löwdin's projections in the DFT code, Au's d orbitals hold 9.59 electrons, and dxy + dx²−y² − (dxz + dyz)/2 − dz² is −0.01, with z along the axis of Vzz. These counts move charge from anions to cations, so they compare only between sites with like neighbours, and to about 0.03 electron. A positive imbalance makes Vzz more positive, but uneven p orbitals, which aren't counted, often outweigh it.", "The isomer shift is against a source in Pt, from the density at the nucleus by a straight line that is fitted to the measured shifts of 12 sites. It misses those by nearly a fifth of their range, so the shift isn't given as a value."]}, "run_times": {"this_property": ["r²SCAN single point with electric field gradients (6 atoms, 2,890 k-points): 29 s on 4 vCPUs (Intel Xeon).", "r²SCAN single point with electric field gradients on a coarser k-mesh as a check (6 atoms, 1,296 k-points): 34 s on 4 vCPUs (Intel Xeon).", "r²SCAN single point (6 atoms, 588 k-points): 14 s on 4 vCPUs (AMD EPYC).", "Together these used 5.1 vCPU-minutes."]}}